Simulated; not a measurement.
{"film": "amorphous In–Zn oxide (In:Zn = 1:1)", "defect": "one added H", "method": "Plane-wave PAW DFT in VASP 6.6.1, with the potentials In_d, Ga_d_GW, Zn, O and H, at 450 eV, in a periodic amorphous cell of about 72 metal atoms, made self-consistent at the one k-point (¼, ¼, ¼). Each run begins with a rough one in PBEsol, which in a charged cell gives a BRMIX warning, as it starts from neutral atoms. Every run is a single point at a structure that r²SCAN relaxed in our DFT code, in a cell that a learned potential had quenched. A defect's structure is a minimum from a search about one site. It needn't be the lowest there, nor its charge the stable one. The cell has one defect for about 100 O, and a uniform background cancels any charge. Its O are matched to the perfect film's by the least movement, which also names any vacant site, and a distance from the defect is from the nearest of that site and its H. r²SCAN and LAK are meta-GGAs, and HSE06 is a screened hybrid. A shift is a core electron's binding energy, as XPS sees it, less its element's mean in the perfect cell. An initial-state shift has no hole, and is that of the depth of r²SCAN's 1s level, for the metals too. A shift with the hole comes from the cost in total energy of taking an electron from one atom's O 1s, In 3d, Ga 2p or Zn 2p shell and out of the cell, while the valence electrons relax, without spin, and the atoms and the other core electrons are held. That cost less the 1s level's depth is set against its mean over eight O, or two atoms of that metal, drawn at random from the perfect cell, and the difference is added to the initial-state shift. A defect's cell is aligned with the perfect one on the levels of the half of the atoms that lie furthest from the defect. The atoms described are any hydroxyl's O, the nearest metal to any H on metal and, where electrons are trapped, the nearby metal or pair of metals whose spheres gain most s electrons in r²SCAN. Beside an H, those must also match the metals that hold the electrons in our DFT code. If that leaves no O or no metal, the most changed one is added, which is that within 4 Å whose 1s level the defect moves most, up or down. In, Ga and Zn count as bonded to O within 2.65, 2.35 and 2.5 Å, and to H within 2.45, 2.2 and 2.25, and H to O within 1.3.", "film's_making": "The film is modelled by 7 cubic, periodic and stoichiometric cells of 162 atoms, with no surface and no hydrogen of their own. A learned potential cooled each from a melt, at 10 K/ps from 1,900 to 700 K, at no pressure. 5 more of this film's cells were dropped for beginning to crystallise. r²SCAN relaxed the cells to zero pressure, though a cube keeps a shear stress of about 1 GPa, and aged them: it put a vacancy (neutral, and +2) or a proton at each O, or a hydride beside each metal atom, relaxed, undid that and relaxed again, and kept any form that was over 0.04 eV lower with no O–O or metal–metal bond. A wider search can still find lower ones. A sputtered or ALD film isn't made so, and its structure may differ.", "known_errors": "An initial-state shift can have the wrong sign beside a defect: in our first 450 or so defects, r²SCAN's hole added 0.4 to 1.0 eV at a hydroxyl, and took 0.3 to 1.0 eV from a metal with trapped electrons, 0.2 ± 0.1 from a hydride's metal and 0.1 ± 0.2 from an O beside a vacancy. Beside a charged defect that was alone, with no free carriers, the shifts would be roughly 0.2 eV higher for each positive charge and lower for each negative one, which can be 100% of them, and that isn't added. The few drawn atoms leave the zero of the shifts with a hole unsure by about 0.04 eV, or 8% of a shift of 0.5 eV. In five defects' cells, a cutoff of 600 eV or four k-points moved r²SCAN's shifts by at most 0.01 eV, or 2% of their mean size. Between gases, such shifts were within about 5% of those of PySCF with all electrons, though each metal had only two or three gases. No larger cell was tried, and no second code has repeated a film.", "lab_check": "Against hydroxyls' measured O 1s shifts in eight crystalline hydroxides and oxyhydroxides, r²SCAN's were 14% (0.16 eV) off on average, mostly too small, which passes our bar of 25%. LAK's and HSE06's were 12% off. In amorphous InGaZnO₄, ZnGa₂O₄ and ZnAl₂O₄, seven separations of O 1s from a metal's line, less the same in that metal's own oxide, were 92% (0.23 eV) off in r²SCAN, which misses that bar, though the sources themselves scatter by 0.1 to 0.3 eV. The shifts of metal–metal bonds in GaSe and InSe had the right sign and were 33% too small, but are too few for a test. No shift at a vacancy or a hydride was checked.", "series": "XPS shifts: added H atoms in amorphous In–Zn oxide (In:Zn = 1:1)", "cell": {"name": "cell 7, site 108", "atoms_with_no_defect": "In36 Zn36 O90", "side_Å": 12.81, "film's_density_g/cm³": 6.32}, "charge": "+1", "hydrogen_is": "a hydroxyl", "atoms_within_4_Å_of_the_defect_or_described_below,_by_their_numbers_in_this_cell,_xyz_in_Å": "H 162: 0.00 0.00 0.00; O 142: -0.92 0.26 -0.23; O 148: 1.80 -0.24 -0.21; Zn 59: 1.21 -1.81 -1.28; O 77: 0.72 1.79 1.75; Zn 67: -2.38 -1.07 0.25; Zn 54: 1.69 1.18 -1.62; In 17: -0.89 2.48 0.26; In 26: -1.17 0.08 -2.57; O 104: 0.91 -0.47 -2.73; O 132: 0.43 2.61 -1.34; In 35: 2.51 0.62 1.65; O 160: -1.71 -1.35 2.31; In 8: -0.69 0.48 3.07; O 84: -1.92 -1.76 -1.84; O 108: -1.94 1.98 2.07; O 140: 1.41 -0.41 3.28; O 130: -2.51 1.56 -2.14; O 143: 1.75 -2.82 1.58; O 151: 0.26 -3.51 -1.29; Zn 61: 3.72 -0.94 -0.93", "atoms": [{"line": "O 1s of atom 142", "is": "a hydroxyl's O", "neighbours_(and_how_many_O_each_metal_has)": "Zn at 2.03 Å (5 O), In at 2.27 Å (6 O), In at 2.36 Å (5 O); H at 0.984 Å", "from_the_defect_Å": 0.98, "in_the_perfect_film": "Zn at 1.92 Å (4 O), Zn at 2.01 Å (4 O), In at 2.22 Å (5 O), In at 2.27 Å (6 O)", "moved_from_there_Å": 0.56, "initial-state_shift_in_r²SCAN_eV": 0.54, "of_which_the_change_from_the_perfect_film_eV": 0.76, "shift_with_the_hole_eV": {"r²SCAN": 1.2, "LAK": 1.34, "HSE06": 1.2}}, {"line": "Zn 2p of atom 59", "is": "the most changed metal within 4 Å", "neighbours": "O at 1.95, 1.98, 2.00 and 2.07 Å; nearest metal Zn at 2.68 Å", "from_the_defect_Å": 2.52, "in_the_perfect_film": "O at 1.95, 1.99, 2.01 and 2.10 Å; nearest metal In at 2.92 Å", "moved_from_there_Å": 0.75, "initial-state_shift_in_r²SCAN_eV": 0.51, "of_which_the_change_from_the_perfect_film_eV": 0.36, "shift_with_the_hole_eV": {"r²SCAN": 0.47, "LAK": 0.48, "HSE06": 0.49}}], "other_atoms_within_4_Å": {"columns": "the atom (and its neighbours), its distance from the defect in Å, its initial-state shift in r²SCAN, and the change in that from the perfect film, in eV", "rows": ["O 148 (InZn3) 1.83 -0.19 0.11", "O 77 (In4) 2.61 -0.12 -0.06", "Zn 67 (5 O, was 4 O) 2.62 -0.10 -0.01", "Zn 54 (4 O) 2.62 -0.09 0.26", "In 17 (6 O) 2.64 -0.03 -0.12", "In 26 (5 O) 2.83 0.09 0.10", "O 104 (In2Zn2) 2.92 0.56 0.43", "O 132 (InZn2) 2.96 -0.36 0.04", "In 35 (5 O) 3.07 0.42 -0.02", "O 160 (In3Zn) 3.18 0.30 -0.05", "In 8 (5 O) 3.18 0.57 0.10", "O 84 (InZn3, was InZn2) 3.19 -0.13 0.37", "O 108 (In4, was In3) 3.46 0.04 0.17", "O 140 (In3Zn) 3.59 0.45 0.02", "O 130 (In2Zn, was In3Zn) 3.65 -0.32 -0.47", "O 143 (InZn2) 3.68 -0.05 -0.02", "O 151 (InZn3) 3.75 0.51 0.17", "Zn 61 (4 O) 3.95 0.16 0.30"]}, "initial-state_shifts_in_r²SCAN_of_the_cell's_89_O_other_than_a_hydroxyl's": {"mean_change_from_the_perfect_film_of_the_11_within_4_Å_eV": 0.06, "greatest_eV": {"here": 0.69, "at_the_same_sites_in_the_perfect_film": 0.75}, "number_over_+0.8_eV": {"here": 0, "at_the_same_sites_in_the_perfect_film": 0}}, "rough_addition_to_the_shifts_beside_the_defect_if_it_were_alone,_with_no_background_or_free_carriers,_as_a_point_charge_in_the_film's_calculated_static_permittivity_eV": 0.18, "mean_seconds_for_one_hole_on_16_vCPUs,_with_the_last_two_starting_from_r²SCAN's_orbitals": {"the start in PBEsol": 177, "r²SCAN": 420, "LAK": 474, "HSE06": 1772}, "run_times": ["r²SCAN ground state, with core levels and field gradients, in VASP, 2 runs (162 to 163 atoms): 643 to 746 s each on 16 vCPUs (AMD EPYC).", "single points with a core hole in r²SCAN, then LAK, then HSE06, in VASP, 2 runs (163 atoms): 2,409 to 3,279 s each on 16 vCPUs (AMD EPYC, Intel Xeon).", "LAK ground state, with core levels and field gradients, in VASP (163 atoms): 922 s on 16 vCPUs (AMD EPYC).", "HSE06 ground state, with core levels and field gradients, in VASP (163 atoms): 2,472 s on 16 vCPUs (Intel Xeon)."]}